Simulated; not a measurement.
{"formula": "Sr3FeScO6", "space_group": "R-3c", "property": "dielectric response", "method": {"name": "r²SCAN+U (U = 2.5 eV on Fe) finite displacements for the vibrations and the Born charges, by forces and Berry phases, and HSE06 perturbation theory for the electronic permittivity, at 0 K, in its magnetic order and averaged over that order's domains", "program": "dft", "known_error": "In our tests of this method on magnetic insulators in which HSE06 gave a value, most of them with a U, the electronic permittivity was typically 5% from the measured one (12 crystals, whose mean errors reached 10%), and the static one typically 7% (15, many measured at room temperature, whose mean errors reached 21%)."}, "notes": ["Perturbation theory here doesn't take r²SCAN with spin, so the electronic permittivity is HSE06's, on the same structure.", "The indices and the reflectance, at normal incidence, hold well below the gap and above the vibrations, and the polarisability is by Clausius and Mossotti's relation. A single permittivity is a mean over directions, and the single index and the reflectance follow from the mean electronic permittivity. The principal indices are listed lowest first, and the birefringence is their spread.", "Tensors have x along a and y in the plane of a and b, and a Born tensor is that of the atom at its site's listed position, with a row for each direction of the field.", "The listed frequencies are harmonic, at Γ and transverse, with each degenerate set given once. Stability away from Γ wasn't calculated.", "The remaining notes are on the crystal's structure and ground state.", "In our tests on oxides, the gap in r²SCAN with a U missed measured ones by 0.5 eV on average, and was about as often too wide as too narrow.", "r²SCAN+U can choose the wrong magnetic order, or give one to a crystal that really has none."], "structure": {"cell": {"a": 9.741, "c": 10.996}, "sites": [["Sr", "18e", 0.3661, 0, 0.25], ["Fe", "6b", 0, 0, 0], ["Sc", "6a", 0, 0, 0.25], ["O", "36f", 0.02, 0.1714, 0.3828]], "relaxed_in": "r²SCAN+U (U = 2.5 eV on Fe)", "starting_structure": "a guess, made by putting other elements into another crystal's structure, and relaxing or resizing it with learned potentials"}, "values": {"static_permittivity": 18.1, "electronic_permittivity": 3.9, "ionic_permittivity": 14.2, "refractive_index": 1.98, "principal_refractive_indices": [1.929, 1.929, 2.064], "birefringence": 0.135, "reflectance_below_the_gap": 0.107, "electronic_polarisability_Å3_per_formula_unit": 17.7, "static_permittivity_tensor": [[14.7, 0, 0], [0, 14.7, 0], [0, 0, 24.9]], "electronic_permittivity_tensor": [[3.72, 0, 0], [0, 3.72, 0], [0, 0, 4.26]], "born_charges_e": [{"site": "Sr", "mean": 2.54, "tensor": [[2.66, 0, 0], [0, 2.69, 0.25], [0, 0.13, 2.28]]}, {"site": "Fe", "mean": 3.32, "tensor": [[2.87, 0.06, 0], [-0.06, 2.87, 0], [0, 0, 4.23]]}, {"site": "Sc", "mean": 3.38, "tensor": [[2.42, 0, 0], [0, 2.42, 0], [0, 0, 5.3]]}, {"site": "O", "mean": -2.39, "tensor": [[-1.93, 0.42, -0.07], [0.31, -2.5, 0.13], [-0.07, 0.1, -2.73]]}], "infrared_active_frequencies_cm-1": [122, 123, 135, 139, 187, 190, 199, 226, 249, 294, 341, 378, 391, 423, 426, 486, 498], "permittivity_that_each_adds": [0.1, 0.0, 0.02, 0.29, 2.35, 0.38, 2.44, 0.03, 6.42, 0.03, 0.02, 0.06, 1.7, 0.01, 0.01, 0.05, 0.29], "other_optical_frequencies_cm-1": [113, 120, 130, 146, 160, 163, 169, 208, 208, 214, 230, 250, 290, 305, 333, 351, 400, 410, 436, 469, 491, 505, 560, 590, 612], "highest_polar_longitudinal_frequency_cm-1": 611}, "ground_state": {"method": "r²SCAN+U", "program": "dft", "energy_above_hull_meV_per_atom": 11, "magnetic_order": "antiferromagnetic"}, "notes_on_the_results": {"notes": ["Of the 14.2 that the ions add to the mean permittivity, 6.42 comes from the vibration at 249 cm⁻¹ (kinetic energy 75% O and 12% Sc), 2.44 from that at 199 cm⁻¹ (34% O, 33% Sr and 30% Fe) and 2.35 from that at 187 cm⁻¹ (38% O, 26% Fe, 18% Sr and 18% Sc). The lowest vibration that adds 0.1 or more is at 122 cm⁻¹ (91% Sr), and adds 0.10. The polar vibrations' mean frequency, weighted by what each adds and taken over inverse squares, is 225 cm⁻¹.", "The lowest optical vibration's kinetic energy is 98% Sr, and the highest one's 100% O.", "The structure's symmetry forbids piezoelectricity.", "For comparison, the crystal was relaxed again and calculated wholly in PBEsol, with a U of 3.5 eV on Fe. Its volume there is 1.9% smaller. Its gap on the k-mesh is then 1.70 eV. That gives a mean electronic permittivity of 4.63 and a static one of 20.7, with the lowest vibration at 112 cm⁻¹. That relaxation, and any run in PBEsol with phonons or Berry phases, count in this record's times, but not in its values."]}, "run_times": {"this_property": ["r²SCAN+U finite-difference Γ-point phonons with their ground state (44 atoms, 3×3×3 k-mesh, spin-polarised): 22 min on 16 vCPUs (AMD EPYC).", "r²SCAN+U single point with Berry-phase polarisation, 25 runs (44 atoms, 4×4×4 k-mesh, spin-polarised): 38 s to 2.1 min each on 16 vCPUs (AMD EPYC), summing to 44 min.", "HSE06 single point (44 atoms, 2×2×2 k-mesh, spin-polarised): 59 s on 16 vCPUs (AMD EPYC).", "HSE06 DFPT permittivity and Born charges with their ground state (44 atoms, 2×2×2 k-mesh, further k-points of its own for the field's response, spin-polarised): 7.1 min on 32 vCPUs (AMD EPYC).", "PBEsol+U single point (44 atoms, 3×3×3 k-mesh, spin-polarised): 65 s on 4 vCPUs (AMD EPYC).", "PBEsol+U single point (44 atoms, 4×4×4 k-mesh, spin-polarised): 35 s on 16 vCPUs (AMD EPYC).", "PBEsol+U relaxation (44 atoms, 3×3×3 k-mesh, spin-polarised, 6 steps): 33 s on 16 vCPUs (AMD EPYC).", "PBEsol+U single point with band energies, 2 runs (44 atoms, 4×4×4 k-mesh, spin-polarised): 46 s (bands at 13 k-points) and 70 s (bands at 28 k-points) on 16 vCPUs (AMD EPYC).", "PBEsol+U DFPT Γ-point phonons, permittivity and Born charges with their ground state (44 atoms, 3×3×3 k-mesh, further k-points of its own for the field's response, spin-polarised): 10 min on 16 vCPUs (AMD EPYC).", "Together these used 25 vCPU-hours."]}}